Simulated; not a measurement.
{"property": "formation energy and charge levels of a defect in a 2D semiconductor or insulator", "host": "monolayer WSe₂ (2H) under 2% biaxial compression", "formula": "WSe2", "defect": "O on a site of Se", "symbol": "O_Se", "series": ["Atoms on a site of Se, in monolayer WSe₂ under 2% biaxial compression, with what is put in changing", "O_Se in monolayer WSe₂, with the biaxial strain changing"], "method": "Plane-wave PAW DFT in our DFT code, on a free-standing monolayer that repeats only in its plane, with no symmetry and no vibrations. r²SCAN+rVV10 made 53 rough relaxations in a cell of 48 sites at one k-point, from different sites, remade bonds, random moves and net spins, and from the lowest neutral shapes among 120 relaxations in the learned potential PET-MAD and in another. r²SCAN+rVV10 relaxed the lowest few at each charge in the main cell of 108 sites at Γ, and HSE06, which has no dispersion here, relaxed the lowest few of those, and each charge's shape at the next. r²SCAN+rVV10 also tried HSE06's lowest. rev-vdW-DF2 relaxed only r²SCAN+rVV10's lowest, or failing that HSE06's. Each of these three functionals has its own lattice, which is strained and held. Forces were brought under 0.025 eV/Å. The charges from −2 to +2 were tried. The screened hybrid is a single point on HSE06's structure. It is r²SCAN with a share of exact exchange that follows the sheet's calculated screening, from 7% at short range to 100% at long range. Spin–orbit coupling is only in the values that name it, which are single points with any moment along the normal. Each listed charge's lowest state in the main cell was tested by our DFT code's search for lower electronic states. A charged cell is corrected to a lone defect by our own form of the dielectric-slab correction (after Komsa and others, Phys. Rev. X 4, 031044), with r²SCAN+rVV10's static polarisabilities and the far atoms' potentials.", "lab_check_and_known_error": "This kind missed its lab check for levels, sites and ionisation energies, and passed it for the type of doping. The levels were measured by tunnelling in Mo and W dichalcogenides on substrates, while these sheets are free, and are themselves uncertain by 0.1 to 0.35 eV. With spin–orbit shifts added, HSE06's one-electron levels missed 21 measured depths by 0.30 eV on average (14% of the gap, against a mark of 10%), mostly by being shallower, and ordered 87% of clearly different pairs rightly. Its charge transition levels missed 12 by 0.29 eV (15%), the screened hybrid's by 0.27 (14%), and both ordered only 55% rightly. HSE06 had the measured type of doping in 24 of 26 cases, and the site, shape or spin in 10 of 14, some of them measured on thicker crystals, and two hosts' ionisation energies missed by 3% on average. Before doubtful measurements were set aside those were 25 of 29, 10 of 15 and, for three hosts, 6%. No formation energy was checked against a measurement. In r²SCAN+rVV10, and mostly in Mo and W dichalcogenides, a cell about twice as large moved formation energies and levels by 0.02 eV on average (under 1% of the mean energy or gap), though a shallow carrier's can move by 0.2. In that functional VASP repeated 49 formation energies to 0.02 eV on average (0.7% of their mean size), and 99 levels to under 0.01 eV (0.3% of the gap). In 59 cases from across this kind, a search with three times the starts found an HSE06 state that was over 0.1 eV lower (4% of a typical gap) at 10 of 195 charges, by up to 0.85 eV, though at none in a Mo or W dichalcogenide.", "definitions": "A defect counts as named while its guests stay near their sites and no other atom leaves its own by most of a bond. Other defects of the same atoms, such as swaps, weren't searched in full. Charge transition levels are thermodynamic, between the lowest shapes and spins found at each charge, and include the weakly screened energy of charging a sheet in vacuum. Of the band gaps, only the screened hybrid's and G₀W₀'s have that energy too, so a level just beyond another method's edge (a negative depth) can be inside a free sheet's gap. The screened hybrid's depths can be a few tenths of an eV too large, as its gap is mostly wider than G₀W₀'s and lacks spin–orbit coupling. A substrate or a dielectric would narrow the gap, and make donors and acceptors shallower. A carrier spreads over the cell if its mean weight on the outer half of the atoms is over 60% of that on all. A charge that is only such a carrier isn't counted, and a method that doesn't hold a charge has no value for its levels. A defect that is positive at mid-gap acts as a donor, and one that is negative as an acceptor, while a neutral one may still be a deep trap. There two charges are given where a level lies within 0.1 eV, and a neutral defect's spread carrier counts as given up. The screening length is 2π times the in-plane polarisability. One-electron levels are Kohn–Sham eigenvalues above that method's valence band, aligned by the far atoms with no charge correction. They're among the ten bands on either side of the last filled one, less those that spread over the cell. Without spin or spin–orbit coupling each holds two electrons. HSE06's solid reservoirs have r²SCAN+rVV10's cells, which are scaled to its own minimum unless they hold layers, chains or molecules. In a limit that is rich in one of the host's elements, the monolayer sets the other's, and no further compound is considered. A method in which the monolayer is unstable against its elements has no such limits. Heights count from the bent sheet, and nearest atoms are in Å from the defect's middle, with z along the normal. Moments are Hirshfeld's. A small v is a vacancy.", "notes": ["At the charge +2, r²SCAN+rVV10 didn't hold a further hole at the defect.", "At the charge +1, r²SCAN+rVV10 didn't hold a further hole at the defect.", "At the charge -1, HSE06 didn't hold a further electron at the defect.", "At the charge -2, r²SCAN+rVV10 didn't hold a further electron at the defect."], "host_values": {"lattice_constants_Å": {"HSE06": [3.221], "r²SCAN+rVV10": [3.233], "rev-vdW-DF2": [3.238]}, "bonds_in_HSE06_Å": {"W–Se": [2.51]}, "band_gap_eV": {"HSE06": 2.15, "screened hybrid": 2.67, "r²SCAN+rVV10": 1.77, "rev-vdW-DF2": 1.55, "r²SCAN+rVV10 with spin–orbit coupling": 1.42}, "valence_band_from_the_vacuum_eV": {"HSE06": -5.4, "screened hybrid": -5.7, "r²SCAN+rVV10": -5.26, "rev-vdW-DF2": -5.24, "r²SCAN+rVV10 with spin–orbit coupling": -5.03}, "static_screening_length_in_r²SCAN+rVV10_Å": 43.5, "formation_energy_eV_per_formula_unit": {"HSE06": -1.9, "r²SCAN+rVV10": -1.58, "rev-vdW-DF2": -1.44}}, "formation_energy_when_neutral_eV": {"from O₂ gas and solid Se (P3_121)": {"HSE06": -1.71, "r²SCAN+rVV10": -2.11, "rev-vdW-DF2": -2.16}, "on the two limits": "They are lower bounds, since a guest's own compounds with the host's elements may form first, which can raise them by several eV.", "W-rich, with O from O₂ gas": {"HSE06": -2.66, "r²SCAN+rVV10": -2.91, "rev-vdW-DF2": -2.88}, "Se-rich, with O from O₂ gas": {"HSE06": -1.71, "r²SCAN+rVV10": -2.11, "rev-vdW-DF2": -2.16}}, "charge_with_the_Fermi_level_at_mid_gap": {"HSE06": "0", "screened hybrid": "0", "r²SCAN+rVV10": "0", "rev-vdW-DF2": "0"}, "charges_stable_within_the_gap": {"HSE06": [0], "screened hybrid": [0]}, "charge_transition_levels": [], "agreement_of_the_methods": "HSE06, r²SCAN+rVV10 and rev-vdW-DF2 agree on the sign of the formation energy from the elements, and span 0.45 eV, or 21% of the largest. HSE06, screened hybrid, r²SCAN+rVV10 and rev-vdW-DF2 agree on its charge at mid-gap.", "states": [{"charge": 0, "method": "HSE06", "net_spin_μB": 0, "structure": "One O lies 0.71 Å inwards from a site of Se, with 3 W at 2.04 Å.", "Bader_charges_e": ["O -1.16"], "one_electron_levels_in_the_gap_eV": {"HSE06": [], "r²SCAN+rVV10 with spin–orbit coupling": []}, "nearest_atoms": ["O 0.00 0.00 0.90", "W 1.52 0.88 -0.14", "W 0.00 -1.76 -0.14", "W -1.53 0.88 -0.14", "Se 0.00 0.00 -1.95", "Se -1.56 -2.71 1.61", "Se 1.56 -2.71 1.61", "Se 3.12 0.01 1.61", "Se 1.57 2.70 1.61", "Se -3.13 0.01 1.61", "Se -1.57 2.70 1.61", "W 3.20 -1.85 -0.07", "W 0.00 3.70 -0.07", "W -3.20 -1.85 -0.07"]}], "run_times": ["r²SCAN+rVV10 single point in our DFT code (48 atoms): 22 s on 4 vCPUs (AMD EPYC).", "r²SCAN+rVV10 rough relaxations of the search, up to eight in turn, in our DFT code, 13 runs (48 atoms): 37 to 2,172 s each on 4 vCPUs (AMD EPYC, Intel Xeon).", "relaxations with a learned potential, and not DFT (48 atoms): 8 s on one shared H100.", "relaxations with the learned potential PET-MAD, and not DFT (48 atoms): 56 s on 16 vCPUs (Intel Xeon).", "r²SCAN+rVV10 single point in our DFT code, 3 runs (108 atoms): 49 to 90 s each on 16 vCPUs (AMD EPYC, Intel Xeon).", "r²SCAN+rVV10 relaxation in our DFT code, 6 runs (108 atoms): 77 to 335 s each on 16 vCPUs (AMD EPYC, Intel Xeon).", "HSE06 single point in our DFT code (108 atoms): 577 s on 16 vCPUs (AMD EPYC 9755).", "HSE06 relaxation in our DFT code (108 atoms): 182 s on 16 vCPUs (AMD EPYC).", "HSE06 relaxation in our DFT code (108 atoms): 24 s on one H100.", "HSE06 search for a lower electronic state in our DFT code (108 atoms): 64 s on one H100.", "r²SCAN+rVV10 search for a lower electronic state in our DFT code (108 atoms): 554 s on 16 vCPUs (AMD EPYC).", "screened hybrid single point in our DFT code (108 atoms): 33 s on one H100.", "screened hybrid single point with a search for a lower electronic state in our DFT code (108 atoms): 62 s on one H100.", "rev-vdW-DF2 single point in our DFT code (108 atoms): 48 s on 16 vCPUs (Intel Xeon).", "rev-vdW-DF2 relaxation with a search for a lower electronic state in our DFT code (108 atoms): 83 s on 16 vCPUs (AMD EPYC).", "r²SCAN+rVV10 spin–orbit single point in our DFT code (108 atoms): 20 s on one H100.", "r²SCAN+rVV10 spin–orbit single point with a search for a lower electronic state in our DFT code (108 atoms): 24 s on one H100."]}